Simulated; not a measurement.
{"formula": "Cu2Fe3PdO8", "space_group": "R-3m", "property": "relaxed structure and formation energy", "method": {"name": "r²SCAN+U (U = 3 eV on Cu and 2.5 eV on Fe)", "program": "dft", "known_error": "On oxides, oxysalts and halides of mono- and divalent Cu in our tests, each left out of the fit of its elements' energies, it missed measured formation enthalpies by 0.02 eV per atom on average. Its competing phases and elements may have used any of our builds. Put on one zero, their energies agreed within 0.13 meV per atom in nine of ten, but about one magnetic run in fifty ended in another state."}, "notes": ["A learned potential took the relaxation's first steps, and DFT finished it. No distortion of lower symmetry was looked for, except any that an order of spins or orbitals brings, so the crystal may be unstable against one.", "The hull is built from a list of measured and predicted phases of these elements, in the same method. Most of those were relaxed by a learned potential and then loosely by DFT, which in a few left the potential's cell as it was.", "The energies of the metals with a U, and of O₂, F₂ and Cl₂, each have a shift that is fitted to measured formation enthalpies.", "The states at the Fermi level are averaged over about 0.1 eV.", "A label such as O1 counts that element's sites, in the structure's order.", "Our list of phases has no other structure of this formula, so none was compared.", "r²SCAN+U can choose the wrong magnetic order, or give one to a crystal that really has none."], "caution": "Some of these results are doubtful; see the notes after them.", "values": {"formation_energy_eV_per_atom": -1.158, "energy_above_hull_meV_per_atom": 101, "band_gap_eV": 0.0, "states_at_fermi_level_per_eV_per_atom": 0.32, "unenhanced_sommerfeld_coefficient_mJ_per_K2_per_mol_of_atoms": 0.75, "density_g_per_cm3": 5.75, "volume_Å3_per_atom": 10.92, "magnetic_order": "ferrimagnetic", "kind_of_order_is_decided_in_this_method": false, "net_moment_μB_per_formula_unit": 14.0, "dimensions_of_bonding": 3, "is_polar": false, "nearest_neighbours_Å": {"Cu–O": 2.0, "Fe–O": 2.01, "Pd–O": 2.03}, "neighbours": {"Cu": "4 O (1 at 2.00 and 3 at 2.01 Å) [CuO₄ tetrahedron]", "Fe": "6 O (2 at 2.01 and 4 at 2.04 Å) [FeO₆ octahedron, angles 84 to 96°]", "Pd": "6 O at 2.03 Å [PdO₆ octahedron, angles 84 to 96°]", "O1": "1 Cu at 2.00 Å and 3 Fe at 2.01 Å", "O2": "1 Cu at 2.01 Å, 1 Pd at 2.03 Å and 2 Fe at 2.04 Å"}, "shortest_distances_of_other_pairs_Å": {"Fe–Fe": 2.99, "Fe–Pd": 3.02, "Cu–Fe": 3.48, "Cu–Pd": 3.49, "Cu–Cu": 3.62}, "lowest_mixture_of_other_formulas": [{"formula": "Fe2O3", "space_group": "R-3c", "share_of_atoms": 0.536, "formation_energy_eV_per_atom": -1.703, "structure_is_from": "the Materials Project"}, {"formula": "CuO", "space_group": "C2/c", "share_of_atoms": 0.214, "formation_energy_eV_per_atom": -0.813, "structure_is_from": "the Materials Project"}, {"formula": "CuPd3O6", "space_group": "Cmmm", "share_of_atoms": 0.179, "formation_energy_eV_per_atom": -0.661, "structure_is_from": "OQMD"}, {"formula": "CuPdO2", "space_group": "Pmna", "share_of_atoms": 0.071, "formation_energy_eV_per_atom": -0.774, "structure_is_from": "the Materials Project"}], "energy_above_that_mixture_meV_per_atom": 101}, "structure": {"cell": {"a": 5.971, "c": 14.851}, "sites": [["Cu", "6c", 0, 0, 0.3701], ["Fe", "9d", 0.5, 0, 0.5], ["Pd", "3a", 0, 0, 0], ["O", "6c", 0, 0, 0.2357], ["O", "18h", 0.1524, 0.8476, 0.0862]], "relaxed_in": "r²SCAN+U (U = 3 eV on Cu and 2.5 eV on Fe)", "before_relaxation": {"source": "a calculated one, made by putting other elements into a structure from the Materials Project or the Crystallography Open Database and relaxing it with the learned potential PET-OMat", "space_group": "R-3m", "cell": {"a": 6.039, "c": 14.749}, "sites": [["Cu", "6c", 0, 0, 0.3731], ["Fe", "9d", 0.5, 0, 0.5], ["Pd", "3a", 0, 0, 0], ["O", "6c", 0, 0, 0.2373], ["O", "18h", 0.1538, 0.8462, 0.0867]]}}, "notes_on_the_results": {"notes": ["Through its 4 O, Cu shares corners with 9 Fe and 3 Pd. Through its 6 O, Fe shares edges with 4 Fe and 2 Pd, and corners with 6 Cu. Through its 6 O, Pd shares edges with 6 Fe, and corners with 6 Cu.", "The formation energy is relative to Cu's fitted energy, Fe's fitted energy, fcc Pd (ferromagnetic in r²SCAN, unlike the real metal; the moments lower that metal by about 10 meV per Pd atom) and O₂'s fitted energy.", "The magnetic order is undecided, since the lowest states are too close to rank with confidence.", "In its magnetic order, a distortion strains the crystal by up to 0.8% and shifts atoms by up to 0.02 Å, which is averaged out in the structure that is given.", "Occupations of the d shells' natural orbitals, out of 1 for each spin, with U = 3 eV on Cu and 2.5 eV on Fe: Cu, majority 0.99 × 2, 0.98 × 3 and minority 1.00, 0.99, 0.98 × 2, 0.65; Fe, majority 1.00 × 3, 0.99 × 2 and minority 0.30, 0.26, 0.09, 0.08, 0.07.", "The electrons with a U may settle in several states, and this is the lowest that a search found in this cell.", "The crystal comes out as a metal with its U, which suits insulators: a U favours moments, and an order of charges or orbitals that would open a gap can be missed."]}, "run_times": {"relaxation_and_ground_state": ["r²SCAN+U single point (14 atoms, 4×4×4 k-mesh, spin-polarised): 46 s on 4 vCPUs (Intel Xeon Platinum 8488C).", "r²SCAN+U search for the lowest filling of the orbitals, 5 runs (spin-polarised, light settings): from 8 s (14 atoms, 16 k-points) to 6.1 min (28 atoms, 8 k-points) on 4 vCPUs, summing to 17 min.", "r²SCAN+U single point, 9 runs (14 atoms, spin-polarised): from 7 s (36 k-points, light settings) to 45 s (4×4×4 k-mesh) on 4 vCPUs, summing to 4.0 min.", "r²SCAN+U single point (14 atoms, 4×4×4 k-mesh, spin-polarised): 9 s on 16 vCPUs (AMD EPYC).", "r²SCAN+U relaxation, 5 runs (14 atoms, spin-polarised): from 21 s (320 k-points, 6 steps) to 72 s (240 k-points, 14 steps) on 16 vCPUs (AMD EPYC), summing to 3.8 min.", "r²SCAN+U single point (14 atoms, 192 k-points, light settings): 19 s on 4 vCPUs (Intel Xeon).", "r²SCAN+U single point, 19 runs (spin-polarised): from 8 s (14 atoms, 192 k-points, light settings) to 57 s (28 atoms, 294 k-points) on 16 vCPUs, summing to 5.6 min.", "r²SCAN+U relaxation, 3 runs (spin-polarised): from 41 s (14 atoms, 252 k-points, 11 steps) to 2.4 min (28 atoms, 126 k-points, 9 steps) on 16 vCPUs (AMD EPYC), summing to 4.7 min.", "r²SCAN+U single point with band energies (14 atoms, 576 k-points, bands at 400 k-points, spin-polarised): 82 s on 16 vCPUs (AMD EPYC).", "r²SCAN+U single point with band energies, 2 runs (14 atoms, 576 k-points, spin-polarised): 42 s (bands at 43 k-points) and 54 s (bands at 30 k-points) on 4 vCPUs.", "Together these used 5.7 vCPU-hours."]}}